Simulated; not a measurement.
{"material": "amorphous SiO₂/largely crystalline HfO₂ with an oxide layer of 75% Na and 25% In", "family": "dipole layers between amorphous silica and largely crystalline hafnia", "design": {"dopant": "In", "codopant": "Na", "share": 75}, "added_cations_1e14_per_cm2": {"In": 1.81, "Na": 5.44}, "method": "Learned potentials made this structure. NEP89 quenched the two films, and PET-MAD relaxed them, and then, with every mass set to 25 u, melted the middle of the stack at 5000 K, held it at 3200 K for 4.5 ps, cooled it to 1400 K in 9 ps and then to 100 K, and relaxed it. r²SCAN at 500 eV (PAW, Γ point, dipole correction) then relaxed it for up to 12 steps, towards 0.12 eV/Å. Atoms tagged 0 stayed where the potentials put them, and those tagged 2 moved as one body. The undoped stacks' and crystalline oxides' values were calculated beforehand in the DFT code, with the same PAW files. A threshold shift is the vacuum step of a blank, which is the same stack with a layer of HfO₂, less this stack's.", "check_against_measurements": "This method missed its check: for six elements, differences between mean shifts were 0.32 V off, where 0.25 was allowed and predicting no change gives 0.44. That supports a large change's direction, and not its size. The other quantities are unchecked. No measured shift was compared for In. No measured shift was compared for Na.", "limits": "There is no silicon channel, gate metal or fixed charge, and the layer was put at the interface by hand. The potentials have no explicit long-range electrostatics. PET-MAD's energies favour large dipoles more than r²SCAN's do, so it probably exaggerates differences between layers. The slab's free faces can set its gap. The melt's height is fixed by an assumed volume for each oxide, which the added thickness mostly repeats.", "note": "This is one small glass. Its step scatters from glass to glass by 0.6 to 1.2 V, depending on the layer, so only the mean of many is a prediction. A state's shares are as the DFT code divides it among the atoms, and another division would give other shares.", "zero_of_the_shifts": "The blank only adds HfO₂ to HfO₂, which should shift nothing, yet its vacuum step lies 0.26 ± 0.05 V from that of the stack with no layer, for an unknown cause. So the zero of these shifts is unsure by about that much, and those from the blank were mostly more negative than the measured ones.", "threshold_shift_of_all_cells_V": {"mean": -1.382, "standard_error": 0.087, "cells": 126, "mean_from_the_stack_with_no_layer": -1.115}, "r2SCAN": {"vacuum_step_hafnia_less_silica_eV": 2.001, "slab_gap_eV": 2.455, "highest_filled_state_shares": {"Si": 0.0, "O": 0.95, "Hf": 0.05, "Na": 0.0, "In": 0.0}, "lowest_empty_state_shares": {"Si": 0.21, "O": 0.72, "Hf": 0.0, "Na": 0.06, "In": 0.01}, "threshold_shift_V": -4.306, "largest_force_left_eV_per_angstrom": 0.083, "dopants": {"In": {"effective_coordination_number": 4.62, "oxygen_bond_angstrom": 2.128, "share_of_its_oxygens_on_Si": 0.56, "share_of_its_oxygens_on_Hf": 0.56}, "Na": {"effective_coordination_number": 4.72, "oxygen_bond_angstrom": 2.455, "share_of_its_oxygens_on_Si": 0.73, "share_of_its_oxygens_on_Hf": 0.47}}, "Si_O_Si_bridges": 41, "oxygens_on_one_Si": 15, "O_O_bonds": 0}, "structure_from_the_learned_potentials": {"cell_angstrom": [10.5, 10.5, 28.0], "elements": "Si O Si Si Si O O Si O O Si O O O O O Si O Si O O O O Si O Si Si O O O O Si O O O Si Si Si O O O Si Si Si Si O Si O O O O O O Si O O Si O O O O O O O O O Si O O Si O O Hf Hf O O O O Hf O Hf O O O O O O O Hf O O O O Hf Hf O O O Hf Hf O O Hf Hf O O O Hf O O O O O O O Hf Hf O Hf O O O O O O O O Hf O Hf O Hf Hf O O Hf O Hf O Hf O Hf Hf O Na O Na Na Na In O O Na In Na O O O", "tags": "00010100000110000111010101100011010000111011011010101100001101001110101121222121112211121121222212212221221122112221221111221112121121122122111111111111111111", "positions_angstrom": [[4.517, 4.554, 6.059], [3.075, 4.313, 6.753], [4.161, 9.939, 6.076], [8.621, 8.6, 12.652], [8.043, 7.101, 6.142], [4.317, 0.529, 10.044], [4.951, 3.144, 5.403], [3.866, 0.668, 8.557], [1.1, 3.578, 8.419], [8.564, 9.489, 8.508], [5.426, 1.963, 6.42], [2.264, 7.898, 17.087], [4.134, 9.825, 12.156], [9.339, 2.092, 8.147], [1.422, 2.11, 6.312], [8.844, 5.83, 5.545], [1.598, 0.598, 6.893], [8.179, 8.403, 10.993], [4.733, 0.876, 11.806], [8.956, 0.368, 10.648], [9.036, 8.365, 6.204], [3.514, 4.192, 13.571], [6.899, 2.22, 6.985], [10.039, 4.489, 16.928], [2.257, 0.732, 8.371], [5.198, 5.812, 11.099], [9.128, 9.396, 10.029], [7.51, 6.721, 7.64], [4.508, 1.939, 7.774], [8.569, 0.456, 6.251], [2.227, 8.041, 11.566], [0.671, 7.786, 11.315], [5.689, 4.797, 7.166], [6.456, 5.126, 11.771], [2.621, 10.382, 5.857], [6.006, 6.187, 7.938], [9.541, 4.578, 6.261], [8.461, 1.982, 6.766], [4.773, 7.323, 11.606], [5.734, 6.129, 9.517], [0.1, 8.696, 10.054], [9.264, 9.726, 7.04], [3.185, 3.738, 12.105], [3.641, 8.308, 12.365], [1.624, 3.633, 6.866], [3.792, 0.258, 15.881], [2.327, 1.011, 15.657], [5.227, 0.574, 5.605], [3.877, 4.845, 11.008], [0.638, 4.596, 6.002], [1.551, 3.881, 11.757], [5.017, 7.252, 7.218], [8.054, 7.483, 13.62], [7.865, 0.811, 11.835], [9.304, 4.631, 7.895], [4.519, 5.859, 5.068], [5.155, 7.275, 5.591], [0.322, 10.137, 7.085], [10.256, 8.299, 12.573], [6.353, 0.576, 11.266], [6.736, 7.377, 5.207], [8.903, 3.398, 17.461], [4.384, 8.617, 5.17], [4.37, 9.854, 7.716], [0.361, 6.204, 11.016], [9.855, 3.871, 10.321], [0.125, 4.657, 11.602], [8.979, 3.137, 5.744], [1.19, 5.606, 14.137], [10.008, 3.449, 8.78], [3.768, 2.315, 11.542], [0.461, 5.346, 17.947], [3.702, 2.978, 21.412], [1.98, 6.575, 18.745], [8.946, 1.567, 20.926], [3.704, 1.606, 22.886], [1.955, 4.096, 21.109], [6.66, 5.024, 14.775], [0.204, 2.981, 21.407], [7.163, 2.881, 19.362], [5.563, 1.815, 18.767], [2.271, 2.245, 16.807], [5.451, 1.567, 20.926], [3.7, 6.866, 22.857], [3.507, 7.863, 13.901], [0.474, 8.068, 19.092], [6.971, 8.026, 19.215], [1.957, 9.352, 21.098], [2.159, 3.901, 15.105], [3.696, 2.474, 19.248], [7.203, 4.426, 22.93], [1.124, 10.441, 15.777], [3.699, 4.424, 22.932], [0.206, 8.236, 21.378], [5.451, 5.574, 22.496], [8.951, 4.093, 21.115], [10.348, 0.595, 18.104], [3.709, 9.662, 22.916], [8.956, 0.311, 22.503], [0.359, 9.213, 17.332], [5.451, 4.094, 21.12], [0.205, 4.426, 22.924], [7.206, 8.232, 21.382], [5.779, 1.189, 15.233], [0.202, 6.866, 22.85], [5.448, 6.821, 20.904], [6.581, 10.016, 15.719], [5.332, 6.658, 18.764], [5.46, 9.35, 21.101], [1.955, 6.826, 20.9], [2.23, 1.951, 14.354], [7.405, 2.443, 14.982], [7.2, 1.608, 22.887], [0.207, 9.663, 22.916], [0.205, 1.607, 22.877], [8.985, 1.864, 18.847], [3.707, 8.233, 21.379], [7.2, 6.866, 22.858], [7.079, 4.093, 16.452], [5.199, 10.406, 18.368], [8.918, 5.458, 16.193], [8.914, 8.793, 17.205], [8.947, 6.822, 20.9], [7.209, 9.663, 22.921], [3.648, 5.57, 18.871], [2.915, 5.427, 16.111], [2.224, 10.288, 18.325], [1.954, 5.574, 22.488], [6.468, 5.344, 17.826], [7.2, 2.98, 21.413], [0.282, 2.822, 19.336], [7.063, 9.318, 17.599], [8.952, 5.574, 22.49], [0.323, 7.761, 15.518], [3.687, 8.098, 19.255], [5.458, 0.312, 22.505], [1.959, 1.569, 20.924], [2.176, 7.021, 15.197], [8.955, 9.351, 21.098], [1.958, 0.312, 22.502], [7.53, 0.646, 18.241], [1.852, 1.679, 18.739], [3.786, 9.308, 17.569], [5.33, 7.953, 17.111], [3.425, 3.423, 9.324], [8.183, 2.295, 12.236], [8.232, 5.943, 10.578], [5.727, 9.1, 10.154], [6.018, 7.255, 14.897], [7.388, 3.858, 13.259], [5.207, 1.314, 13.348], [5.629, 2.564, 16.851], [8.922, 6.778, 18.622], [9.665, 6.358, 14.455], [9.7, 1.521, 15.197], [0.261, 3.676, 15.744], [8.221, 10.14, 12.978], [9.454, 4.829, 12.727]]}, "structure_after_r2SCAN": {"cell_angstrom": [10.5, 10.5, 28.0], "elements": "Si O Si Si Si O O Si O O Si O O O O O Si O Si O O O O Si O Si Si O O O O Si O O O Si Si Si O O O Si Si Si Si O Si O O O O O O Si O O Si O O O O O O O O O Si O O Si O O Hf Hf O O O O Hf O Hf O O O O O O O Hf O O O O Hf Hf O O O Hf Hf O O Hf Hf O O O Hf O O O O O O O Hf Hf O Hf O O O O O O O O Hf O Hf O Hf Hf O O Hf O Hf O Hf O Hf Hf O Na O Na Na Na In O O Na In Na O O O", "tags": "00010100000110000111010101100011010000111011011010101100001101001110101121222121112211121121222212212221221122112221221111221112121121122122111111111111111111", "positions_angstrom": [[4.517, 4.554, 6.059], [3.075, 4.313, 6.753], [4.161, 9.939, 6.076], [8.652, 8.657, 12.629], [8.043, 7.101, 6.142], [4.328, 0.549, 10.028], [4.951, 3.144, 5.403], [3.866, 0.668, 8.557], [1.1, 3.578, 8.419], [8.564, 9.489, 8.508], [5.426, 1.963, 6.42], [2.288, 7.965, 16.955], [4.213, 9.855, 12.123], [9.339, 2.092, 8.147], [1.422, 2.11, 6.312], [8.844, 5.83, 5.545], [1.598, 0.598, 6.893], [8.196, 8.447, 10.973], [4.79, 0.921, 11.767], [9.022, 0.396, 10.609], [9.036, 8.365, 6.204], [3.576, 4.253, 13.523], [6.899, 2.22, 6.985], [10.049, 4.563, 16.847], [2.257, 0.732, 8.371], [5.176, 5.819, 11.079], [9.159, 9.413, 10.018], [7.51, 6.721, 7.64], [4.508, 1.939, 7.774], [8.569, 0.456, 6.251], [2.256, 8.141, 11.498], [0.706, 7.825, 11.271], [5.689, 4.797, 7.166], [6.417, 5.124, 11.766], [2.621, 10.382, 5.857], [6.006, 6.187, 7.938], [9.541, 4.578, 6.261], [8.461, 1.982, 6.766], [4.768, 7.346, 11.547], [5.735, 6.13, 9.504], [0.119, 8.689, 9.983], [9.264, 9.726, 7.04], [3.207, 3.753, 12.086], [3.668, 8.355, 12.317], [1.624, 3.633, 6.866], [3.822, 0.327, 15.736], [2.358, 1.07, 15.492], [5.227, 0.574, 5.605], [3.857, 4.865, 10.957], [0.638, 4.596, 6.002], [1.572, 3.88, 11.73], [5.017, 7.252, 7.218], [8.074, 7.517, 13.553], [7.908, 0.859, 11.774], [9.304, 4.631, 7.895], [4.519, 5.859, 5.068], [5.155, 7.275, 5.591], [0.322, 10.137, 7.085], [10.284, 8.368, 12.506], [6.4, 0.613, 11.184], [6.736, 7.377, 5.207], [8.926, 3.46, 17.358], [4.384, 8.617, 5.17], [4.37, 9.854, 7.716], [0.429, 6.235, 10.987], [9.891, 3.894, 10.308], [0.165, 4.694, 11.594], [8.979, 3.137, 5.744], [1.206, 5.657, 13.999], [10.008, 3.449, 8.78], [3.798, 2.342, 11.495], [0.487, 5.418, 17.847], [3.724, 3.064, 21.283], [2.011, 6.667, 18.651], [8.967, 1.653, 20.798], [3.726, 1.691, 22.757], [1.977, 4.182, 20.981], [6.676, 5.047, 14.726], [0.225, 3.067, 21.278], [7.186, 2.959, 19.216], [5.584, 1.871, 18.672], [2.294, 2.314, 16.639], [5.473, 1.653, 20.797], [3.722, 6.951, 22.728], [3.529, 7.905, 13.84], [0.491, 8.161, 18.944], [6.998, 8.113, 19.083], [1.979, 9.438, 20.969], [2.164, 3.937, 15.029], [3.714, 2.553, 19.102], [7.225, 4.512, 22.802], [1.164, 10.497, 15.61], [3.721, 4.509, 22.803], [0.228, 8.322, 21.249], [5.473, 5.66, 22.367], [8.973, 4.179, 20.986], [10.35, 0.699, 17.883], [3.73, 9.748, 22.787], [8.977, 0.397, 22.375], [0.374, 9.286, 17.194], [5.472, 4.179, 20.991], [0.227, 4.512, 22.796], [7.227, 8.318, 21.253], [5.81, 1.235, 15.175], [0.224, 6.951, 22.721], [5.47, 6.906, 20.775], [6.604, 10.058, 15.58], [5.35, 6.753, 18.658], [5.482, 9.436, 20.972], [1.977, 6.911, 20.771], [2.261, 2.013, 14.185], [7.466, 2.456, 14.92], [7.222, 1.694, 22.759], [0.229, 9.749, 22.787], [0.226, 1.693, 22.748], [9.006, 1.922, 18.738], [3.729, 8.319, 21.251], [7.222, 6.952, 22.73], [7.087, 4.14, 16.425], [5.208, 10.479, 18.226], [8.921, 5.541, 16.139], [8.929, 8.887, 17.058], [8.969, 6.908, 20.772], [7.231, 9.748, 22.792], [3.673, 5.659, 18.734], [2.902, 5.467, 16.013], [2.234, 10.382, 18.172], [1.976, 5.66, 22.36], [6.489, 5.44, 17.725], [7.222, 3.065, 21.284], [0.304, 2.886, 19.196], [7.081, 9.39, 17.481], [8.974, 5.659, 22.362], [0.336, 7.806, 15.403], [3.697, 8.185, 19.122], [5.48, 0.397, 22.376], [1.98, 1.655, 20.796], [2.184, 7.058, 15.108], [8.977, 9.436, 20.97], [1.98, 0.397, 22.373], [7.536, 0.724, 18.106], [1.886, 1.766, 18.614], [3.798, 9.377, 17.438], [5.344, 8.031, 16.987], [3.353, 3.382, 9.376], [8.197, 2.361, 12.115], [8.24, 5.995, 10.802], [5.789, 9.1, 10.239], [6.054, 7.27, 14.864], [7.372, 3.834, 13.242], [5.291, 1.405, 13.266], [5.634, 2.632, 16.749], [8.95, 6.884, 18.505], [9.683, 6.38, 14.402], [9.699, 1.549, 15.354], [0.257, 3.762, 15.638], [8.249, 10.199, 12.927], [9.451, 4.887, 12.661]]}, "run_times": ["melt and quench of 2 cells with the learned potential PET-MAD, 64 runs (158 atoms): 2,750 to 7,012 s each on 4 vCPUs (AMD EPYC, Intel Xeon).", "r²SCAN relaxation, 126 runs (158 atoms): 117 to 786 s each on 16 vCPUs (AMD EPYC, Intel Xeon).", "HSE06 single point, 4 runs (158 atoms): 365 to 646 s each on 16 vCPUs (AMD EPYC)."]}